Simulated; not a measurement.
{"formula": "AgSbS2", "space_group": "C2/c", "property": "elastic stiffness", "method": {"name": "r²SCAN, from the stresses under strains of about 1% with the atoms relaxed, at 0 K", "program": "dft", "known_error": "In our tests of r²SCAN on semiconductors and insulators without moments, the bulk modulus was typically 6% from the measured one (167 crystals), and the shear modulus 4%, mostly too high (57)."}, "notes": ["The constants are the independent ones, in Voigt's notation, with x along a and y in the plane of a and b.", "The first three moduli are a polycrystal's, as Hill's means of Reuss's and Voigt's bounds, and they give the sound speeds and the Debye temperature. The hydrostatic bulk modulus is a single crystal's, in the limit of zero pressure. The minimum conductivity is Cahill's estimate of what vibrations alone would carry in the same solid fully disordered, at high temperature, and isn't the crystal's.", "An elastically stable crystal can still have unstable vibrations.", "The values leave out spin–orbit coupling.", "The remaining notes are on the crystal's structure and ground state.", "r²SCAN puts Cu's and Ag's filled d levels too high, so such a compound's gap is typically 0.6 to 1.1 eV too narrow, and can close."], "caution": "The crystal's structure or ground state is in some doubt; see the notes after the results.", "structure": {"cell": {"a": 12.796, "b": 4.627, "c": 13.274, "beta": 98.65}, "sites": [["Ag", "4a", 0, 0, 0], ["Ag", "4e", 0, 0.4918, 0.25], ["Sb", "8f", 0.2451, 0.0244, 0.8722], ["S", "8f", 0.1087, 0.3075, 0.4142], ["S", "8f", 0.1439, 0.1522, 0.699]], "relaxed_in": "r²SCAN", "starting_structure": "a measured one from the Crystallography Open Database"}, "values": {"bulk_modulus_GPa": 25.7, "shear_modulus_GPa": 10.9, "young_modulus_GPa": 28.7, "poisson_ratio": 0.31, "elastically_stable": true, "elastic_constants_GPa": {"C11": 52.5, "C12": 21.8, "C13": 24.3, "C22": 25.1, "C23": 18.1, "C33": 48.1, "C44": 10.6, "C55": 11.6, "C66": 16.4, "C15": -7.0, "C25": -1.6, "C35": -5.3, "C46": -2.1}, "density_g_per_cm3": 5.02, "hydrostatic_bulk_modulus_GPa": 23.1, "bulk_modulus_bounds_GPa": [23.1, 28.2], "shear_modulus_bounds_GPa": [10.0, 11.8], "universal_anisotropy_index": 1.1, "bulk_over_shear_modulus": 2.35, "young_moduli_along_x_y_z_GPa": [29.5, 14.0, 32.2], "linear_compressibilities_along_x_y_z_per_TPa": [3.51, 31.5, 8.31], "longitudinal_sound_speed_km_per_s": 2.83, "transverse_sound_speed_km_per_s": 1.47, "mean_sound_speed_km_per_s": 1.65, "debye_temperature_K": 170, "minimum_lattice_thermal_conductivity_W_per_m_K": 0.38}, "measured": ["Measured: density 5.25 g/cm³ (miargyrite).", "Measured: density 5.29 g/cm³ (miargyrite, X-ray density from unit cell).", "Measured: density 5.2 g/cm³ (miargyrite)."], "ground_state": {"method": "r²SCAN", "program": "dft", "energy_above_hull_meV_per_atom": 0, "magnetic_order": "none"}, "notes_on_the_results": {"notes": ["The remaining notes are on the crystal's structure and ground state.", "Learned potentials relaxed some other structures of this formula and put them higher, and DFT didn't calculate them, so one may still be lower."]}, "run_times": {"this_property": ["r²SCAN relaxation in a fixed cell for the elastic constants, 9 runs (16 atoms, 60 k-points): from 10 s (3 steps) to 36 s (7 steps) on 16 vCPUs (AMD EPYC), summing to 3.6 min."]}}